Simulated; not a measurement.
{"formula": "SrTl2", "space_group": "P6_3/mmc", "property": "relaxed structure and formation energy", "method": {"name": "r²SCAN", "program": "our DFT code", "known_error": "On alloys and other crystals with few anions or none in our tests, it missed measured formation enthalpies by 0.05 eV per atom and volumes by 1.5% on average. Its competing phases and elements may have used one too. Put on one zero, their energies agreed within 0.13 meV per atom in nine of ten, but about one magnetic run in fifty ended in another state."}, "notes": ["A learned potential took the relaxation's first steps, and DFT finished it. No distortion of lower symmetry was looked for, except any that an order of spins or orbitals brings, so the crystal may be unstable against one.", "The values with spin–orbit coupling rest on a further run, with no atom moved. All the others leave it out. In our tests on six compounds, our DFT code and VASP differed by 0.01 eV per atom on average in the coupling's effect on the formation energy.", "The hull is built from a list of measured and predicted phases of these elements, in the same method. Most of those were relaxed by a learned potential and then loosely by DFT, which in a few left the potential's cell as it was.", "Without spin–orbit coupling, which lowers free atoms of Tl, Pb, Bi and Po, the cohesive energy is too high.", "The states at the Fermi level are averaged over about 0.1 eV.", "The formation energy is relative to fcc Sr (ferromagnetic in r²SCAN, unlike the real metal; the moments lower it by about 8 meV per atom) and hcp Tl."], "structure": {"cell": {"a": 5.121, "c": 8.319}, "sites": [["Sr", "2b", 0, 0, 0.25], ["Tl", "4f", "1/3", "2/3", 0.0493]], "relaxed_in": "r²SCAN", "before_relaxation": {"source": "a measured one from the Crystallography Open Database", "space_group": "P6_3/mmc", "cell": {"a": 5.074, "c": 8.217}, "sites": [["Sr", "2b", 0, 0, 0.25], ["Tl", "4f", "1/3", "2/3", 0.048]]}}, "values": {"formation_energy_eV_per_atom": -0.447, "energy_above_hull_meV_per_atom": 0, "cohesive_energy_eV_per_atom": 2.43, "band_gap_eV": 0.0, "states_at_fermi_level_per_eV_per_atom": 0.18, "unenhanced_sommerfeld_coefficient_mJ_per_K2_per_mol_of_atoms": 0.44, "density_g_per_cm3": 8.72, "volume_Å3_per_atom": 31.49, "magnetic_order": "none", "formation_energy_with_spin_orbit_eV_per_atom": -0.504, "band_gap_with_spin_orbit_eV": 0.0, "states_at_fermi_level_with_spin_orbit_per_eV_per_atom": 0.2, "dimensions_of_bonding": 3, "is_polar": false, "nearest_neighbours_Å": {"Tl–Tl": 3.07, "Sr–Tl": 3.4}, "neighbours": {"Sr": "12 Tl (6 at 3.40 and 6 at 3.87 Å) and 2 Sr at 4.16 Å", "Tl": "4 Tl (3 at 3.07 and 1 at 3.34 Å) and 6 Sr (3 at 3.40 and 3 at 3.87 Å)"}, "lowest_mixture_of_other_formulas": [{"formula": "Sr3Tl5", "space_group": "Cmcm", "share_of_atoms": 0.667, "formation_energy_eV_per_atom": -0.442, "structure_is_from": "the Materials Project"}, {"formula": "SrTl3", "space_group": "P6_3/mmc", "share_of_atoms": 0.333, "formation_energy_eV_per_atom": -0.317, "structure_is_from": "the Materials Project"}], "energy_above_that_mixture_meV_per_atom": -47}, "measured": ["Measured at an unlisted temperature: a = 5.074 Å and c = 8.217 Å (Iandelli, Zeitschrift für anorganische und allgemeine Chemie 330, 221, 1964; COD 1527561). The relaxed volume is 3.1% larger. In the measured cell, the relaxed fractional coordinates put every atom within 0.02 Å of its measured place.", "Measured: volume 30.53 Å³/atom (diffraction)."], "notes_on_the_results": {"notes": ["Learned potentials relaxed some other structures of this formula and put them higher, and DFT didn't calculate them, so one may still be lower. The nearest are in space groups Imma and P4/nmm, and are estimated to lie about 25 and 45 meV per atom higher.", "The relaxed crystal is itself among the listed phases, one from the Materials Project, and the Materials Project or the COD lists a sample in its space group.", "No moments survive from a start with parallel spins.", "Its electrons could fill whole bands, but these overlap the next by at least 0.84 eV."]}, "run_times": {"relaxation_and_ground_state": ["Our DFT code, r²SCAN single point, 4 runs (6 atoms): from 7 s (245 k-points, light settings) to 11 s (600 k-points) on 4 vCPUs (AMD EPYC), summing to 35 s.", "Our DFT code, r²SCAN relaxation (6 atoms, 320 k-points, 5 steps): 13 s on 4 vCPUs (AMD EPYC).", "Our DFT code, r²SCAN single point with band energies (6 atoms, 320 k-points, bands at 125 k-points): 19 s on 4 vCPUs (AMD EPYC).", "Our DFT code, r²SCAN single point with density of states (6 atoms, 144 k-points, 1,152-point k-mesh for the density of states): 14 s on 4 vCPUs (AMD EPYC).", "Our DFT code, r²SCAN+SOC single point with density of states (6 atoms, 144 k-points, 1,152-point k-mesh for the density of states): 11 s on 16 vCPUs (AMD EPYC).", "Together these used 8.3 vCPU-minutes."]}}